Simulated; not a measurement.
{"formula": "MgHgSe2", "space_group": "P-4m2", "property": "point defect", "of": {"defect": "Li on Mg's site"}, "method": {"name": "HSE06 supercell at one k-point, with the atoms held where r²SCAN+rVV10 left them after a search in PBEsol, and corrected for its size", "program": "VASP 6.6.1, with our DFT code for the band gap and the permittivities, and pydefect 0.10.1 for the correction"}, "notes": ["Charges from +1 to −1 were calculated, in a supercell of 48 atoms whose images lie 11.3 Å apart. There, at one mean-value k-point, away from Γ, VASP relaxed ten defect structures with PBEsol, and then, with r²SCAN+rVV10, the best at each charge that the defect held. A relaxation stops, often at its first step in the second functional, once it is predicted to gain under 4 meV more in the first or 8 meV in the second, and that gain is counted. One that runs out of steps may have up to 50 meV left. The size correction (after Kumagai and Oba) uses a static permittivity of 10.6 to 14.7 by axis.", "This Li has no valence electron left to give once the defect's charge is −1, so at +1 the further holes are on the host's atoms. Only the nearest neighbours are listed, so longer bonds may be left out.", "The remaining notes are on the crystal's structure and ground state.", "Without spin–orbit coupling, a narrow gap in r²SCAN+rVV10 of a compound of Sb, Te, Hg or Tl can be too wide as well as too narrow."], "caution": "Some of these results are doubtful; see the notes after them.", "values": {"host_band_gap_eV": 1.51, "stable_charges": [1, -1], "transition_levels": [{"charges": "+1/-1", "above_valence_band_eV": 0.42, "below_conduction_band_eV": 1.09}]}, "structure": {"cell": {"a": 4.298, "c": 5.941}, "sites": [["Mg", "1a", 0, 0, 0], ["Hg", "1c", 0.5, 0.5, 0.5], ["Se", "2g", 0, 0.5, 0.2355]], "relaxed_in": "r²SCAN+rVV10", "starting_structure": "a guess, made by putting other elements into a structure that a learned potential had relaxed, and scaling its cell"}, "ground_state": {"method": "r²SCAN+rVV10", "program": "our DFT code", "energy_above_hull_meV_per_atom": 37, "magnetic_order": "none"}, "notes_on_the_results": {"notes": ["VASP then ran HSE06 on two of the defect's structures and on the perfect cell, with the atoms held. Those are the states that were stable in r²SCAN or might become so, and the hybrid hasn't tested any other charge. The valence-band top is the perfect cell's highest level, moved by r²SCAN's step from its k-point to the true top, and the gap of 1.5 eV is HSE06's by our DFT code. These values leave out spin–orbit coupling, which narrows the ground state's gap by 0.10 eV.", "As the Fermi level rises through the gap, the defect's charge goes from +1 to −1. (+1/−1) lies 0.42 eV above the valence-band top and 1.09 eV below the conduction-band bottom. It takes more than one electron at once (negative U), and there the charge 0 lies 0.36 eV higher by a hydrogen-like estimate.", "Counting from the valence-band top, the study from r²SCAN+rVV10's energies, in the same gap, has (+1/−1) at 0.25 eV.", "At a charge of −1, it has 4 Se at 2.49 Å, where Mg had 4 Se at 2.56 Å. At a charge of +1, it has 4 Se at 2.39 to 2.52 Å, where Mg had 4 Se at 2.56 Å, and lies 0.4 Å off the site, and 2 Se atoms have moved 0.8 to 0.9 Å off their sites, and two Se have formed a bond of 2.42 Å.", "Another form of this crystal is 2 meV per atom lower, so this one may be unstable to a distortion that this supercell can't hold."], "on_the_method": {"known_error": "Only two deep acceptors' levels were checked, which were 0.06 and 0.13 eV deeper than measured."}}, "run_times": {"this_property": ["Our DFT code, r²SCAN single point, 2 runs (4 atoms): 6 s (96 k-points) and 11 s (360 k-points) on 4 vCPUs (AMD EPYC).", "Our DFT code, r²SCAN single point with band energies, 2 runs (4 atoms, 96 k-points): 6 s (bands at 3 k-points) and 12 s (bands at 78 k-points) on 4 vCPUs (AMD EPYC).", "Our DFT code, HSE06 single point with band energies (4 atoms, 245 k-points, bands at 3 k-points): 43 s on 16 vCPUs (AMD EPYC).", "Our DFT code, r²SCAN single point with band energies (4 atoms, 245 k-points, bands at 4 k-points): 6 s on 4 vCPUs (AMD EPYC).", "Our DFT code, r²SCAN DFPT Γ-point phonons, permittivity and Born charges with their ground state (4 atoms, 192 k-points, 800-point k-mesh for the density and further k-points of its own for the field's response): 79 s on 4 vCPUs (AMD EPYC).", "Our DFT code, r²SCAN DFPT Γ-point phonons with their ground state (4 atoms, 768 k-points): 23 s on 16 vCPUs (AMD EPYC).", "pydefect, finite-size charge corrections, 11 runs: 2 to 3 s each on 4 vCPUs (AMD EPYC), summing to 24 s.", "Its runs, timed or not, include those on the perfect crystal, and the semilocal search for the defect's structures."]}}